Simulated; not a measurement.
{"material": "amorphous B₀.₈Zn₀.₂O₁.₄ on GaN", "family": "amorphous insulators on GaN and silicon carbide", "design": {"channel": "GaN", "host": "B", "guest": "Zn", "share": 0.2, "nitrogen": 0}, "what": "one periodic stack of amorphous B₀.₈Zn₀.₂O₁.₄ and GaN(0001), with two interfaces", "formula": "Ga120Zn12B48H18N120O93", "method": "Quenched from the melt with the learned potential PET-MAD, and partly relaxed in r²SCAN with the channel's inner planes held. The barriers use this stack's line-up, HSE06 edges for the channel, and dielectric-dependent PBE0 edges for the vibrating glass. The channel is two mirrored halves, whose backs are capped with hydrogen and face each other across a gap.", "check_against_measurements": {"summary": "Barriers for holes were compared with 18 photoemission values from three groups, mostly of simple oxides on GaN. A change of insulator within one group's values was 0.63 eV off, against 1.03 eV for predicting no change, but among the metal oxides alone it was hardly better than predicting no change. Barriers for electrons failed the same check (1.6 eV off, no better than no change), and oxynitrides, the interface's own dipole and the other properties are unchecked.", "properties": {"barrier for holes": {"bar": "missed, with an error in a change of 0.63 eV, where 0.5 was allowed and predicting no change gives 1.03", "least_change_taken_as_resolved": "0.65 eV"}}, "failed": {"barrier for electrons": "an error in a change of 1.63 eV, against a bar of 0.50 and 1.60 for predicting no change"}}, "known_limit": "Against 12 measured cases on GaN and SiC, ten of this method's conduction edges were within about 0.8 eV, as often high as low. MgO's was about 3 eV too low, and that of an oxide of Al and Ti 1.5 eV too high. So a change in the barrier for electrons between insulators was no better than predicting none.", "caveats": ["By our own rule, a cell is partly crystallised if its cations' strongest Bragg peak is over half a perfect crystal's. Glassy ones have 0.15 to 0.4 of it, and some lie between.", "The hybrid's gaps of these glasses can miss those of real films by about 2 eV either way. Silica's is 9.9 eV against a measured 8.9 (Afanas'ev and Stesmans, 2000), and MgO's barriers on GaN are 2.3 eV for holes and 0.1 for electrons, against a measured 1.2 and 2.8 (Supardan and colleagues, 2019)."], "quench_ps": 14.4, "partly_crystallised": false, "strongest_bragg_peak_of_the_cations": 0.13, "barriers_ev": {"electrons": 3.006, "holes": 2.294}, "r2scan_gap_at_one_k_point_ev": 2.017, "largest_force_left_ev_angstrom": 0.318, "structure_from_learned_potential": {"lattice_angstrom": [[9.567, 5.524, 0.0], [-9.567, 5.524, 0.0], [0.0, 0.0, 48.506]], "sites_fractional": [["Ga", 0.9989, 0.4961, 0.5774], ["Ga", 0.1633, 0.8347, 0.5796], ["Ga", 0.9967, 0.9993, 0.5785], ["Ga", 0.1793, 0.3355, 0.5782], ["Ga", 0.33, 0.6701, 0.5771], ["Ga", 0.3213, 0.1564, 0.5778], ["Ga", 0.5054, 0.5116, 0.578], ["Ga", 0.6687, 0.8369, 0.5739], ["Ga", 0.5041, 0.0099, 0.5775], ["Ga", 0.6641, 0.3352, 0.5784], ["Ga", 0.8316, 0.6621, 0.5804], ["Ga", 0.8395, 0.1734, 0.5772], ["N", 0.1622, 0.6666, 0.565], ["N", 0.332, 0.996, 0.5646], ["N", 0.1619, 0.1658, 0.5639], ["N", 0.3381, 0.5066, 0.5648], ["N", 0.4989, 0.8383, 0.5654], ["N", 0.4929, 0.3335, 0.5672], ["N", 0.672, 0.6689, 0.5637], ["N", 0.8356, 0.0063, 0.5642], ["N", 0.6732, 0.1738, 0.5645], ["N", 0.8322, 0.4976, 0.5651], ["N", 0.9956, 0.8313, 0.5664], ["N", 0.0109, 0.3361, 0.5651], ["Ga", 0.1657, 0.6668, 0.5249], ["Ga", 0.3325, 0.9988, 0.5248], ["Ga", 0.1657, 0.1666, 0.5244], ["Ga", 0.3339, 0.5005, 0.5247], ["Ga", 0.4991, 0.8341, 0.5247], ["Ga", 0.4987, 0.3332, 0.5256], ["Ga", 0.668, 0.6661, 0.5242], ["Ga", 0.835, 0.0018, 0.5243], ["Ga", 0.6678, 0.1679, 0.5246], ["Ga", 0.8332, 0.5, 0.525], ["Ga", 0.9991, 0.8326, 0.5257], ["Ga", 0.0021, 0.3339, 0.5248], ["N", 0.0, 0.5, 0.5117], ["N", 0.1667, 0.8333, 0.5117], ["N", 0.0, 0.0, 0.5117], ["N", 0.1667, 0.3333, 0.5117], ["N", 0.3333, 0.6667, 0.5117], ["N", 0.3333, 0.1667, 0.5117], ["N", 0.5, 0.5, 0.5117], ["N", 0.6667, 0.8333, 0.5117], ["N", 0.5, 0.0, 0.5117], ["N", 0.6667, 0.3333, 0.5117], ["N", 0.8333, 0.6667, 0.5117], ["N", 0.8333, 0.1667, 0.5117], ["Ga", 0.0, 0.5, 0.4713], ["Ga", 0.1667, 0.8333, 0.4713], ["Ga", 0.0, 0.0, 0.4713], ["Ga", 0.1667, 0.3333, 0.4713], ["Ga", 0.3333, 0.6667, 0.4713], ["Ga", 0.3333, 0.1667, 0.4713], ["Ga", 0.5, 0.5, 0.4713], ["Ga", 0.6667, 0.8333, 0.4713], ["Ga", 0.5, 0.0, 0.4713], ["Ga", 0.6667, 0.3333, 0.4713], ["Ga", 0.8333, 0.6667, 0.4713], ["Ga", 0.8333, 0.1667, 0.4713], ["N", 0.1667, 0.6667, 0.4582], ["N", 0.3333, 1.0, 0.4582], ["N", 0.1667, 0.1667, 0.4582], ["N", 0.3333, 0.5, 0.4582], ["N", 0.5, 0.8333, 0.4582], ["N", 0.5, 0.3333, 0.4582], ["N", 0.6667, 0.6667, 0.4582], ["N", 0.8333, 1.0, 0.4582], ["N", 0.6667, 0.1667, 0.4582], ["N", 0.8333, 0.5, 0.4582], ["N", 0.0, 0.8333, 0.4582], ["N", 1.0, 0.3333, 0.4582], ["Ga", 0.1667, 0.6667, 0.4178], ["Ga", 0.3333, 1.0, 0.4178], ["Ga", 0.1667, 0.1667, 0.4178], ["Ga", 0.3333, 0.5, 0.4178], ["Ga", 0.5, 0.8333, 0.4178], ["Ga", 0.5, 0.3333, 0.4178], ["Ga", 0.6667, 0.6667, 0.4178], ["Ga", 0.8333, 1.0, 0.4178], ["Ga", 0.6667, 0.1667, 0.4178], ["Ga", 0.8333, 0.5, 0.4178], ["Ga", 0.0, 0.8333, 0.4178], ["Ga", 1.0, 0.3333, 0.4178], ["N", 0.0, 0.5, 0.4046], ["N", 0.1667, 0.8333, 0.4046], ["N", 0.0, 0.0, 0.4046], ["N", 0.1667, 0.3333, 0.4046], ["N", 0.3333, 0.6667, 0.4046], ["N", 0.3333, 0.1667, 0.4046], ["N", 0.5, 0.5, 0.4046], ["N", 0.6667, 0.8333, 0.4046], ["N", 0.5, 0.0, 0.4046], ["N", 0.6667, 0.3333, 0.4046], ["N", 0.8333, 0.6667, 0.4046], ["N", 0.8333, 0.1667, 0.4046], ["Ga", 0.0, 0.5, 0.3643], ["Ga", 0.1667, 0.8333, 0.3643], ["Ga", 0.0, 0.0, 0.3643], ["Ga", 0.1667, 0.3333, 0.3643], ["Ga", 0.3333, 0.6667, 0.3643], ["Ga", 0.3333, 0.1667, 0.3643], ["Ga", 0.5, 0.5, 0.3643], ["Ga", 0.6667, 0.8333, 0.3643], ["Ga", 0.5, 0.0, 0.3643], ["Ga", 0.6667, 0.3333, 0.3643], ["Ga", 0.8333, 0.6667, 0.3643], ["Ga", 0.8333, 0.1667, 0.3643], ["N", 0.1667, 0.6667, 0.3511], ["N", 0.3333, 1.0, 0.3511], ["N", 0.1667, 0.1667, 0.3511], ["N", 0.3333, 0.5, 0.3511], ["N", 0.5, 0.8333, 0.3511], ["N", 0.5, 0.3333, 0.3511], ["N", 0.6667, 0.6667, 0.3511], ["N", 0.8333, 1.0, 0.3511], ["N", 0.6667, 0.1667, 0.3511], ["N", 0.8333, 0.5, 0.3511], ["N", 0.0, 0.8333, 0.3511], ["N", 1.0, 0.3333, 0.3511], ["H", 0.3333, 1.0, 0.33], ["H", 0.1667, 0.1667, 0.33], ["H", 0.3333, 0.5, 0.33], ["H", 0.5, 0.8333, 0.33], ["H", 0.6667, 0.6667, 0.33], ["H", 0.6667, 0.1667, 0.33], ["H", 0.8333, 0.5, 0.33], ["H", 0.0, 0.8333, 0.33], ["H", 1.0, 0.3333, 0.33], ["Ga", 0.9941, 0.4997, 0.0035], ["Ga", 0.1626, 0.8274, 0.0002], ["Ga", 0.0026, 0.0048, 0.9996], ["Ga", 0.1624, 0.3341, 0.9997], ["Ga", 0.3231, 0.6631, 0.0003], ["Ga", 0.3285, 0.1607, 0.0012], ["Ga", 0.4964, 0.4952, 0.0003], ["Ga", 0.6694, 0.8287, 0.9976], ["Ga", 0.5024, 0.0021, 0.0009], ["Ga", 0.6718, 0.3386, 0.0004], ["Ga", 0.8304, 0.6699, 0.9996], ["Ga", 0.8221, 0.1599, 0.9974], ["N", 0.1629, 0.6643, 0.0151], ["N", 0.3317, 0.9936, 0.0134], ["N", 0.1674, 0.172, 0.0138], ["N", 0.3309, 0.501, 0.013], ["N", 0.4987, 0.8293, 0.0106], ["N", 0.4984, 0.3275, 0.0128], ["N", 0.6614, 0.6627, 0.0135], ["N", 0.8319, 0.9994, 0.0121], ["N", 0.6652, 0.1683, 0.0138], ["N", 0.8316, 0.5068, 0.015], ["N", 0.0013, 0.8367, 0.0128], ["N", 0.9906, 0.3276, 0.012], ["Ga", 0.1668, 0.667, 0.0545], ["Ga", 0.3332, 0.9989, 0.0535], ["Ga", 0.1667, 0.1674, 0.0536], ["Ga", 0.3333, 0.5001, 0.0533], ["Ga", 0.5005, 0.8324, 0.0525], ["Ga", 0.5002, 0.3325, 0.0532], ["Ga", 0.6663, 0.6664, 0.0533], ["Ga", 0.8332, 0.0001, 0.0526], ["Ga", 0.6673, 0.1674, 0.0535], ["Ga", 0.8326, 0.5014, 0.0543], ["Ga", 0.0002, 0.8338, 0.0531], ["Ga", 0.9982, 0.3313, 0.053], ["N", 0.0, 0.5, 0.0667], ["N", 0.1667, 0.8333, 0.0667], ["N", 0.0, 0.0, 0.0667], ["N", 0.1667, 0.3333, 0.0667], ["N", 0.3333, 0.6667, 0.0667], ["N", 0.3333, 0.1667, 0.0667], ["N", 0.5, 0.5, 0.0667], ["N", 0.6667, 0.8333, 0.0667], ["N", 0.5, 0.0, 0.0667], ["N", 0.6667, 0.3333, 0.0667], ["N", 0.8333, 0.6667, 0.0667], ["N", 0.8333, 0.1667, 0.0667], ["Ga", 0.0, 0.5, 0.1071], ["Ga", 0.1667, 0.8333, 0.1071], ["Ga", 0.0, 0.0, 0.1071], ["Ga", 0.1667, 0.3333, 0.1071], ["Ga", 0.3333, 0.6667, 0.1071], ["Ga", 0.3333, 0.1667, 0.1071], ["Ga", 0.5, 0.5, 0.1071], ["Ga", 0.6667, 0.8333, 0.1071], ["Ga", 0.5, 0.0, 0.1071], ["Ga", 0.6667, 0.3333, 0.1071], ["Ga", 0.8333, 0.6667, 0.1071], ["Ga", 0.8333, 0.1667, 0.1071], ["N", 0.1667, 0.6667, 0.1203], ["N", 0.3333, 1.0, 0.1203], ["N", 0.1667, 0.1667, 0.1203], ["N", 0.3333, 0.5, 0.1203], ["N", 0.5, 0.8333, 0.1203], ["N", 0.5, 0.3333, 0.1203], ["N", 0.6667, 0.6667, 0.1203], ["N", 0.8333, 1.0, 0.1203], ["N", 0.6667, 0.1667, 0.1203], ["N", 0.8333, 0.5, 0.1203], ["N", 0.0, 0.8333, 0.1203], ["N", 1.0, 0.3333, 0.1203], ["Ga", 0.1667, 0.6667, 0.1606], ["Ga", 0.3333, 1.0, 0.1606], ["Ga", 0.1667, 0.1667, 0.1606], ["Ga", 0.3333, 0.5, 0.1606], ["Ga", 0.5, 0.8333, 0.1606], ["Ga", 0.5, 0.3333, 0.1606], ["Ga", 0.6667, 0.6667, 0.1606], ["Ga", 0.8333, 1.0, 0.1606], ["Ga", 0.6667, 0.1667, 0.1606], ["Ga", 0.8333, 0.5, 0.1606], ["Ga", 0.0, 0.8333, 0.1606], ["Ga", 1.0, 0.3333, 0.1606], ["N", 0.0, 0.5, 0.1738], ["N", 0.1667, 0.8333, 0.1738], ["N", 0.0, 0.0, 0.1738], ["N", 0.1667, 0.3333, 0.1738], ["N", 0.3333, 0.6667, 0.1738], ["N", 0.3333, 0.1667, 0.1738], ["N", 0.5, 0.5, 0.1738], ["N", 0.6667, 0.8333, 0.1738], ["N", 0.5, 0.0, 0.1738], ["N", 0.6667, 0.3333, 0.1738], ["N", 0.8333, 0.6667, 0.1738], ["N", 0.8333, 0.1667, 0.1738], ["Ga", 0.0, 0.5, 0.2142], ["Ga", 0.1667, 0.8333, 0.2142], ["Ga", 0.0, 0.0, 0.2142], ["Ga", 0.1667, 0.3333, 0.2142], ["Ga", 0.3333, 0.6667, 0.2142], ["Ga", 0.3333, 0.1667, 0.2142], ["Ga", 0.5, 0.5, 0.2142], ["Ga", 0.6667, 0.8333, 0.2142], ["Ga", 0.5, 0.0, 0.2142], ["Ga", 0.6667, 0.3333, 0.2142], ["Ga", 0.8333, 0.6667, 0.2142], ["Ga", 0.8333, 0.1667, 0.2142], ["N", 0.1667, 0.6667, 0.2274], ["N", 0.3333, 1.0, 0.2274], ["N", 0.1667, 0.1667, 0.2274], ["N", 0.3333, 0.5, 0.2274], ["N", 0.5, 0.8333, 0.2274], ["N", 0.5, 0.3333, 0.2274], ["N", 0.6667, 0.6667, 0.2274], ["N", 0.8333, 1.0, 0.2274], ["N", 0.6667, 0.1667, 0.2274], ["N", 0.8333, 0.5, 0.2274], ["N", 0.0, 0.8333, 0.2274], ["N", 1.0, 0.3333, 0.2274], ["H", 0.3333, 1.0, 0.2484], ["H", 0.1667, 0.1667, 0.2484], ["H", 0.3333, 0.5, 0.2484], ["H", 0.5, 0.8333, 0.2484], ["H", 0.6667, 0.6667, 0.2484], ["H", 0.6667, 0.1667, 0.2484], ["H", 0.8333, 0.5, 0.2484], ["H", 0.0, 0.8333, 0.2484], ["H", 1.0, 0.3333, 0.2484], ["Zn", 0.3247, 0.9619, 0.9455], ["O", 0.6028, 0.6789, 0.8954], ["O", 0.3136, 0.1856, 0.7325], ["B", 0.6229, 0.7772, 0.8266], ["B", 0.8765, 0.4197, 0.8132], ["O", 0.9703, 0.4494, 0.6153], ["B", 0.5104, 0.0205, 0.9022], ["B", 0.6928, 0.7884, 0.7275], ["O", 0.1092, 0.2236, 0.7829], ["B", 0.7403, 0.7166, 0.6771], ["O", 0.5953, 0.07, 0.6958], ["B", 0.6593, 0.4127, 0.7996], ["O", 0.3716, 0.0458, 0.8514], ["O", 0.9933, 0.3425, 0.7007], ["B", 0.2543, 0.4973, 0.9525], ["B", 0.8891, 0.3449, 0.7157], ["O", 0.9887, 0.0119, 0.6178], ["O", 0.9456, 0.9852, 0.7915], ["B", 0.3302, 0.4922, 0.7352], ["O", 0.217, 0.0525, 0.6083], ["O", 0.1749, 0.9071, 0.6563], ["O", 0.9885, 0.5387, 0.9656], ["O", 0.9856, 0.403, 0.8046], ["B", 0.3635, 0.7466, 0.7286], ["O", 0.1828, 0.6333, 0.8069], ["Zn", 0.7519, 0.105, 0.8824], ["O", 0.037, 0.0428, 0.9626], ["O", 0.2776, 0.0943, 0.9652], ["B", 0.9479, 0.3271, 0.6277], ["B", 0.9808, 0.5538, 0.9099], ["B", 0.4568, 0.4849, 0.9392], ["O", 0.4629, 0.0264, 0.7354], ["O", 0.8671, 0.1962, 0.6159], ["O", 0.9123, 0.2335, 0.8657], ["B", 0.1265, 0.4965, 0.8096], ["B", 0.864, 0.4668, 0.8639], ["O", 0.7589, 0.828, 0.8166], ["Zn", 0.9544, 0.6074, 0.6363], ["Zn", 0.5416, 0.7998, 0.6791], ["O", 0.8588, 0.4752, 0.9243], ["O", 0.5204, 0.3148, 0.8059], ["Zn", 0.6511, 0.673, 0.783], ["B", 0.213, 0.838, 0.6384], ["O", 0.4039, 0.4342, 0.7238], ["B", 0.2188, 0.9379, 0.6834], ["B", 0.3399, 0.9309, 0.7488], ["O", 0.8573, 0.8369, 0.9241], ["Zn", 0.3667, 0.7507, 0.8144], ["O", 0.2247, 0.4202, 0.7536], ["O", 0.5151, 0.4607, 0.9164], ["O", 0.7372, 0.3711, 0.9649], ["Zn", 0.687, 0.5434, 0.7189], ["O", 0.8659, 0.4549, 0.7139], ["O", 0.3637, 0.624, 0.7272], ["B", 0.3625, 0.1361, 0.8694], ["O", 0.8096, 0.6176, 0.6174], ["O", 0.5163, 0.0199, 0.9623], ["O", 0.2396, 0.6125, 0.9622], ["O", 0.3239, 0.8214, 0.6446], ["B", 0.2214, 0.0698, 0.7472], ["B", 0.1606, 0.0803, 0.9508], ["O", 0.1821, 0.1585, 0.6475], ["B", 0.8651, 0.9661, 0.8142], ["B", 0.5776, 0.5444, 0.8946], ["B", 0.9621, 0.1811, 0.8471], ["O", 0.702, 0.5433, 0.793], ["O", 0.2173, 0.4444, 0.8155], ["O", 0.5577, 0.35, 0.7302], ["B", 0.9336, 0.577, 0.698], ["O", 0.174, 0.7899, 0.9624], ["B", 0.8546, 0.4609, 0.952], ["O", 0.5597, 0.5921, 0.6159], ["O", 0.1019, 0.2356, 0.8429], ["O", 0.2617, 0.3437, 0.6139], ["O", 0.6653, 0.7542, 0.6991], ["Zn", 0.622, 0.2223, 0.7353], ["B", 0.9758, 0.8062, 0.6977], ["B", 0.4052, 0.3289, 0.8049], ["O", 0.7592, 0.9179, 0.8887], ["O", 0.8854, 0.1236, 0.6774], ["O", 0.769, 0.1266, 0.9604], ["O", 0.5175, 0.0667, 0.6133], ["O", 0.4263, 0.8346, 0.7065], ["O", 0.2509, 0.9713, 0.7579], ["B", 0.7961, 0.7864, 0.95], ["O", 0.9988, 0.0157, 0.8914], ["B", 0.1266, 0.0675, 0.6256], ["B", 0.4617, 0.9955, 0.8503], ["O", 0.8901, 0.8199, 0.6801], ["Zn", 0.386, 0.5159, 0.6386], ["B", 0.0479, 0.0858, 0.7761], ["O", 0.1146, 0.9055, 0.7022], ["B", 0.6174, 0.0721, 0.6673], ["O", 0.4813, 0.2536, 0.8781], ["O", 0.9897, 0.5921, 0.6734], ["O", 0.6329, 0.1883, 0.6542], ["B", 0.1267, 0.649, 0.9519], ["B", 0.2307, 0.3336, 0.7729], ["B", 0.6519, 0.7907, 0.8788], ["O", 0.3095, 0.7932, 0.749], ["O", 0.7205, 0.9135, 0.7365], ["O", 0.8361, 0.7013, 0.9625], ["O", 0.6971, 0.5703, 0.678], ["O", 0.7523, 0.3604, 0.7992], ["O", 0.6328, 0.0718, 0.9189], ["O", 0.9257, 0.6822, 0.7127], ["O", 0.87, 0.0603, 0.8324], ["O", 0.0113, 0.3398, 0.6526], ["O", 0.6307, 0.9682, 0.6561], ["B", 0.6437, 0.0754, 0.9484], ["B", 0.2107, 0.3318, 0.8286], ["O", 0.6259, 0.4993, 0.8734], ["O", 0.0907, 0.0466, 0.753], ["B", 0.6543, 0.7275, 0.6258], ["O", 0.7971, 0.2321, 0.7308], ["O", 0.3601, 0.3498, 0.7793], ["O", 0.5947, 0.7828, 0.8536], ["O", 0.3543, 0.9953, 0.6904], ["O", 0.3134, 0.6403, 0.6145], ["O", 0.4922, 0.4599, 0.964], ["O", 0.9694, 0.5482, 0.8819], ["B", 0.3376, 0.7084, 0.639], ["O", 0.895, 0.4951, 0.8369], ["Zn", 0.7822, 0.0627, 0.7127], ["Zn", 0.6366, 0.4735, 0.6417], ["O", 0.19, 0.0993, 0.9233], ["O", 0.1278, 0.771, 0.6163], ["B", 0.6104, 0.3662, 0.8741], ["O", 0.3282, 0.3158, 0.8276], ["O", 0.7047, 0.8235, 0.9607], ["O", 0.6962, 0.8465, 0.6112], ["O", 0.4736, 0.9271, 0.8292], ["O", 0.383, 0.6563, 0.6597], ["O", 0.3812, 0.9759, 0.9093], ["O", 0.2296, 0.1064, 0.8759], ["O", 0.6824, 0.6822, 0.7436], ["O", 0.6345, 0.3194, 0.6168], ["B", 0.2885, 0.2816, 0.6375], ["B", 0.4548, 0.9806, 0.7061], ["B", 0.4207, 0.3203, 0.7302], ["O", 0.5504, 0.0219, 0.8745], ["Zn", 0.8227, 0.0157, 0.64], ["B", 0.5924, 0.1864, 0.6273], ["O", 0.7295, 0.3585, 0.8713], ["O", 0.107, 0.6324, 0.923], ["O", 0.3635, 0.5326, 0.9352], ["O", 0.6925, 0.7543, 0.6524], ["B", 0.8748, 0.9241, 0.9035], ["O", 0.4152, 0.3593, 0.6494], ["B", 0.9645, 0.2651, 0.6767], ["O", 0.1737, 0.3675, 0.9624], ["O", 0.5243, 0.7121, 0.8069], ["B", 0.1397, 0.0733, 0.8972]]}, "structure_after_r2scan": {"lattice_angstrom": [[9.567, 5.524, 0.0], [-9.567, 5.524, 0.0], [0.0, 0.0, 48.506]], "sites_fractional": [["Ga", 0.9989, 0.494, 0.5776], ["Ga", 0.1654, 0.8345, 0.5803], ["Ga", 0.9976, 0.9984, 0.5785], ["Ga", 0.181, 0.3351, 0.5785], ["Ga", 0.3312, 0.6699, 0.5776], ["Ga", 0.3227, 0.1561, 0.5781], ["Ga", 0.507, 0.511, 0.5785], ["Ga", 0.6688, 0.8356, 0.5742], ["Ga", 0.5048, 0.0092, 0.5776], ["Ga", 0.665, 0.3343, 0.5786], ["Ga", 0.8339, 0.661, 0.5805], ["Ga", 0.84, 0.1721, 0.5772], ["N", 0.1627, 0.6657, 0.5655], ["N", 0.3327, 0.9957, 0.5647], ["N", 0.163, 0.1651, 0.564], ["N", 0.3398, 0.5068, 0.5651], ["N", 0.4997, 0.8378, 0.5654], ["N", 0.4942, 0.3332, 0.5673], ["N", 0.6734, 0.6683, 0.564], ["N", 0.8361, 0.0048, 0.5643], ["N", 0.6739, 0.1733, 0.5646], ["N", 0.8329, 0.4961, 0.5651], ["N", 0.9982, 0.8311, 0.5666], ["N", 0.0119, 0.3349, 0.5651], ["Ga", 0.1657, 0.6669, 0.5252], ["Ga", 0.3325, 0.9987, 0.5248], ["Ga", 0.1658, 0.1666, 0.5245], ["Ga", 0.3342, 0.5007, 0.5249], ["Ga", 0.4991, 0.8341, 0.5247], ["Ga", 0.4988, 0.3332, 0.5257], ["Ga", 0.6682, 0.666, 0.5244], ["Ga", 0.835, 0.0017, 0.5244], ["Ga", 0.6679, 0.1679, 0.5246], ["Ga", 0.8332, 0.4998, 0.5251], ["Ga", 0.9996, 0.8325, 0.5258], ["Ga", 0.0023, 0.3338, 0.5249], ["N", 0.0, 0.5, 0.5117], ["N", 0.1667, 0.8333, 0.5117], ["N", 0.0, 0.0, 0.5117], ["N", 0.1667, 0.3333, 0.5117], ["N", 0.3333, 0.6667, 0.5117], ["N", 0.3333, 0.1667, 0.5117], ["N", 0.5, 0.5, 0.5117], ["N", 0.6667, 0.8333, 0.5117], ["N", 0.5, 0.0, 0.5117], ["N", 0.6667, 0.3333, 0.5117], ["N", 0.8333, 0.6667, 0.5117], ["N", 0.8333, 0.1667, 0.5117], ["Ga", 0.0, 0.5, 0.4713], ["Ga", 0.1667, 0.8333, 0.4713], ["Ga", 0.0, 0.0, 0.4713], ["Ga", 0.1667, 0.3333, 0.4713], ["Ga", 0.3333, 0.6667, 0.4713], ["Ga", 0.3333, 0.1667, 0.4713], ["Ga", 0.5, 0.5, 0.4713], ["Ga", 0.6667, 0.8333, 0.4713], ["Ga", 0.5, 0.0, 0.4713], ["Ga", 0.6667, 0.3333, 0.4713], ["Ga", 0.8333, 0.6667, 0.4713], ["Ga", 0.8333, 0.1667, 0.4713], ["N", 0.1667, 0.6667, 0.4582], ["N", 0.3333, 1.0, 0.4582], ["N", 0.1667, 0.1667, 0.4582], ["N", 0.3333, 0.5, 0.4582], ["N", 0.5, 0.8333, 0.4582], ["N", 0.5, 0.3333, 0.4582], ["N", 0.6667, 0.6667, 0.4582], ["N", 0.8333, 1.0, 0.4582], ["N", 0.6667, 0.1667, 0.4582], ["N", 0.8333, 0.5, 0.4582], ["N", 0.0, 0.8333, 0.4582], ["N", 1.0, 0.3333, 0.4582], ["Ga", 0.1667, 0.6667, 0.4178], ["Ga", 0.3333, 1.0, 0.4178], ["Ga", 0.1667, 0.1667, 0.4178], ["Ga", 0.3333, 0.5, 0.4178], ["Ga", 0.5, 0.8333, 0.4178], ["Ga", 0.5, 0.3333, 0.4178], ["Ga", 0.6667, 0.6667, 0.4178], ["Ga", 0.8333, 1.0, 0.4178], ["Ga", 0.6667, 0.1667, 0.4178], ["Ga", 0.8333, 0.5, 0.4178], ["Ga", 0.0, 0.8333, 0.4178], ["Ga", 1.0, 0.3333, 0.4178], ["N", 0.0, 0.5, 0.4046], ["N", 0.1667, 0.8333, 0.4046], ["N", 0.0, 0.0, 0.4046], ["N", 0.1667, 0.3333, 0.4046], ["N", 0.3333, 0.6667, 0.4046], ["N", 0.3333, 0.1667, 0.4046], ["N", 0.5, 0.5, 0.4046], ["N", 0.6667, 0.8333, 0.4046], ["N", 0.5, 0.0, 0.4046], ["N", 0.6667, 0.3333, 0.4046], ["N", 0.8333, 0.6667, 0.4046], ["N", 0.8333, 0.1667, 0.4046], ["Ga", 0.0, 0.5, 0.3643], ["Ga", 0.1667, 0.8333, 0.3643], ["Ga", 0.0, 0.0, 0.3643], ["Ga", 0.1667, 0.3333, 0.3643], ["Ga", 0.3333, 0.6667, 0.3643], ["Ga", 0.3333, 0.1667, 0.3643], ["Ga", 0.5, 0.5, 0.3643], ["Ga", 0.6667, 0.8333, 0.3643], ["Ga", 0.5, 0.0, 0.3643], ["Ga", 0.6667, 0.3333, 0.3643], ["Ga", 0.8333, 0.6667, 0.3643], ["Ga", 0.8333, 0.1667, 0.3643], ["N", 0.1667, 0.6667, 0.3511], ["N", 0.3333, 1.0, 0.3511], ["N", 0.1667, 0.1667, 0.3511], ["N", 0.3333, 0.5, 0.3511], ["N", 0.5, 0.8333, 0.3511], ["N", 0.5, 0.3333, 0.3511], ["N", 0.6667, 0.6667, 0.3511], ["N", 0.8333, 1.0, 0.3511], ["N", 0.6667, 0.1667, 0.3511], ["N", 0.8333, 0.5, 0.3511], ["N", 0.0, 0.8333, 0.3511], ["N", 1.0, 0.3333, 0.3511], ["H", 0.3333, 1.0, 0.33], ["H", 0.1667, 0.1667, 0.33], ["H", 0.3333, 0.5, 0.33], ["H", 0.5, 0.8333, 0.33], ["H", 0.6667, 0.6667, 0.33], ["H", 0.6667, 0.1667, 0.33], ["H", 0.8333, 0.5, 0.33], ["H", 0.0, 0.8333, 0.33], ["H", 1.0, 0.3333, 0.33], ["Ga", 0.9947, 0.4995, 0.0038], ["Ga", 0.1638, 0.8275, 0.0003], ["Ga", 0.0034, 0.0046, 0.9996], ["Ga", 0.1629, 0.334, 0.9999], ["Ga", 0.3239, 0.6628, 0.0006], ["Ga", 0.3291, 0.1607, 0.001], ["Ga", 0.4973, 0.4962, 0.0002], ["Ga", 0.671, 0.8283, 0.9975], ["Ga", 0.5025, 0.0017, 0.0006], ["Ga", 0.6726, 0.3382, 0.0005], ["Ga", 0.8309, 0.6686, 0.0003], ["Ga", 0.8226, 0.1594, 0.9979], ["N", 0.1636, 0.6644, 0.0153], ["N", 0.3325, 0.9938, 0.0135], ["N", 0.1682, 0.1718, 0.0137], ["N", 0.3314, 0.5006, 0.0132], ["N", 0.5001, 0.8294, 0.0106], ["N", 0.4989, 0.3279, 0.0126], ["N", 0.6621, 0.6625, 0.0137], ["N", 0.8331, 0.999, 0.0122], ["N", 0.6653, 0.1679, 0.0139], ["N", 0.8321, 0.5058, 0.0153], ["N", 0.0021, 0.8364, 0.0129], ["N", 0.9912, 0.3275, 0.0122], ["Ga", 0.1668, 0.6671, 0.0546], ["Ga", 0.3333, 0.9989, 0.0535], ["Ga", 0.1667, 0.1674, 0.0536], ["Ga", 0.3334, 0.5001, 0.0533], ["Ga", 0.5007, 0.8325, 0.0524], ["Ga", 0.5002, 0.3326, 0.0531], ["Ga", 0.6662, 0.6664, 0.0533], ["Ga", 0.8333, 0.9999, 0.0526], ["Ga", 0.6671, 0.1673, 0.0535], ["Ga", 0.8325, 0.5013, 0.0544], ["Ga", 0.0003, 0.8338, 0.0531], ["Ga", 0.9982, 0.3312, 0.0531], ["N", 0.0, 0.5, 0.0667], ["N", 0.1667, 0.8333, 0.0667], ["N", 0.0, 0.0, 0.0667], ["N", 0.1667, 0.3333, 0.0667], ["N", 0.3333, 0.6667, 0.0667], ["N", 0.3333, 0.1667, 0.0667], ["N", 0.5, 0.5, 0.0667], ["N", 0.6667, 0.8333, 0.0667], ["N", 0.5, 0.0, 0.0667], ["N", 0.6667, 0.3333, 0.0667], ["N", 0.8333, 0.6667, 0.0667], ["N", 0.8333, 0.1667, 0.0667], ["Ga", 0.0, 0.5, 0.1071], ["Ga", 0.1667, 0.8333, 0.1071], ["Ga", 0.0, 0.0, 0.1071], ["Ga", 0.1667, 0.3333, 0.1071], ["Ga", 0.3333, 0.6667, 0.1071], ["Ga", 0.3333, 0.1667, 0.1071], ["Ga", 0.5, 0.5, 0.1071], ["Ga", 0.6667, 0.8333, 0.1071], ["Ga", 0.5, 0.0, 0.1071], ["Ga", 0.6667, 0.3333, 0.1071], ["Ga", 0.8333, 0.6667, 0.1071], ["Ga", 0.8333, 0.1667, 0.1071], ["N", 0.1667, 0.6667, 0.1203], ["N", 0.3333, 1.0, 0.1203], ["N", 0.1667, 0.1667, 0.1203], ["N", 0.3333, 0.5, 0.1203], ["N", 0.5, 0.8333, 0.1203], ["N", 0.5, 0.3333, 0.1203], ["N", 0.6667, 0.6667, 0.1203], ["N", 0.8333, 1.0, 0.1203], ["N", 0.6667, 0.1667, 0.1203], ["N", 0.8333, 0.5, 0.1203], ["N", 0.0, 0.8333, 0.1203], ["N", 1.0, 0.3333, 0.1203], ["Ga", 0.1667, 0.6667, 0.1606], ["Ga", 0.3333, 1.0, 0.1606], ["Ga", 0.1667, 0.1667, 0.1606], ["Ga", 0.3333, 0.5, 0.1606], ["Ga", 0.5, 0.8333, 0.1606], ["Ga", 0.5, 0.3333, 0.1606], ["Ga", 0.6667, 0.6667, 0.1606], ["Ga", 0.8333, 1.0, 0.1606], ["Ga", 0.6667, 0.1667, 0.1606], ["Ga", 0.8333, 0.5, 0.1606], ["Ga", 0.0, 0.8333, 0.1606], ["Ga", 1.0, 0.3333, 0.1606], ["N", 0.0, 0.5, 0.1738], ["N", 0.1667, 0.8333, 0.1738], ["N", 0.0, 0.0, 0.1738], ["N", 0.1667, 0.3333, 0.1738], ["N", 0.3333, 0.6667, 0.1738], ["N", 0.3333, 0.1667, 0.1738], ["N", 0.5, 0.5, 0.1738], ["N", 0.6667, 0.8333, 0.1738], ["N", 0.5, 0.0, 0.1738], ["N", 0.6667, 0.3333, 0.1738], ["N", 0.8333, 0.6667, 0.1738], ["N", 0.8333, 0.1667, 0.1738], ["Ga", 0.0, 0.5, 0.2142], ["Ga", 0.1667, 0.8333, 0.2142], ["Ga", 0.0, 0.0, 0.2142], ["Ga", 0.1667, 0.3333, 0.2142], ["Ga", 0.3333, 0.6667, 0.2142], ["Ga", 0.3333, 0.1667, 0.2142], ["Ga", 0.5, 0.5, 0.2142], ["Ga", 0.6667, 0.8333, 0.2142], ["Ga", 0.5, 0.0, 0.2142], ["Ga", 0.6667, 0.3333, 0.2142], ["Ga", 0.8333, 0.6667, 0.2142], ["Ga", 0.8333, 0.1667, 0.2142], ["N", 0.1667, 0.6667, 0.2274], ["N", 0.3333, 1.0, 0.2274], ["N", 0.1667, 0.1667, 0.2274], ["N", 0.3333, 0.5, 0.2274], ["N", 0.5, 0.8333, 0.2274], ["N", 0.5, 0.3333, 0.2274], ["N", 0.6667, 0.6667, 0.2274], ["N", 0.8333, 1.0, 0.2274], ["N", 0.6667, 0.1667, 0.2274], ["N", 0.8333, 0.5, 0.2274], ["N", 0.0, 0.8333, 0.2274], ["N", 1.0, 0.3333, 0.2274], ["H", 0.3333, 1.0, 0.2484], ["H", 0.1667, 0.1667, 0.2484], ["H", 0.3333, 0.5, 0.2484], ["H", 0.5, 0.8333, 0.2484], ["H", 0.6667, 0.6667, 0.2484], ["H", 0.6667, 0.1667, 0.2484], ["H", 0.8333, 0.5, 0.2484], ["H", 0.0, 0.8333, 0.2484], ["H", 1.0, 0.3333, 0.2484], ["Zn", 0.3256, 0.9582, 0.9435], ["O", 0.6093, 0.6613, 0.8949], ["O", 0.3652, 0.2025, 0.7524], ["B", 0.6294, 0.7771, 0.8249], ["B", 0.8774, 0.4148, 0.8154], ["O", 0.973, 0.447, 0.6154], ["B", 0.5176, 0.002, 0.9019], ["B", 0.6998, 0.787, 0.7263], ["O", 0.1421, 0.2448, 0.786], ["B", 0.748, 0.7135, 0.6774], ["O", 0.6065, 0.0689, 0.6958], ["B", 0.6758, 0.4265, 0.8016], ["O", 0.387, 0.0291, 0.8512], ["O", 0.0222, 0.3312, 0.6996], ["B", 0.2518, 0.4949, 0.9525], ["B", 0.921, 0.3368, 0.715], ["O", 0.9915, 0.0082, 0.6177], ["O", 0.9857, 0.0116, 0.8002], ["B", 0.3738, 0.5089, 0.7428], ["O", 0.2256, 0.0598, 0.6095], ["O", 0.187, 0.9132, 0.6589], ["O", 0.9892, 0.5391, 0.9661], ["O", 0.9883, 0.395, 0.8102], ["B", 0.4153, 0.7626, 0.7345], ["O", 0.1842, 0.6263, 0.8064], ["Zn", 0.763, 0.096, 0.8843], ["O", 0.0383, 0.0334, 0.9624], ["O", 0.2821, 0.0938, 0.9651], ["B", 0.9523, 0.324, 0.6273], ["B", 0.9837, 0.5512, 0.9105], ["B", 0.4507, 0.4803, 0.9387], ["O", 0.4954, 0.0422, 0.7368], ["O", 0.8673, 0.1932, 0.6158], ["O", 0.9357, 0.23, 0.8726], ["B", 0.1289, 0.4944, 0.8144], ["B", 0.8649, 0.4551, 0.8658], ["O", 0.7655, 0.8463, 0.8138], ["Zn", 0.9616, 0.6095, 0.6366], ["Zn", 0.5425, 0.7999, 0.6805], ["O", 0.8601, 0.4793, 0.9247], ["O", 0.5543, 0.3575, 0.8178], ["Zn", 0.6672, 0.6807, 0.7819], ["B", 0.221, 0.8441, 0.6402], ["O", 0.4387, 0.4369, 0.7336], ["B", 0.2279, 0.9348, 0.6865], ["B", 0.4172, 0.9546, 0.7578], ["O", 0.8602, 0.8264, 0.9245], ["Zn", 0.3719, 0.7459, 0.8112], ["O", 0.2685, 0.4531, 0.7613], ["O", 0.4983, 0.442, 0.916], ["O", 0.7387, 0.3702, 0.9651], ["Zn", 0.707, 0.5454, 0.7199], ["O", 0.8948, 0.4445, 0.7132], ["O", 0.4166, 0.6401, 0.7323], ["B", 0.3725, 0.1114, 0.8707], ["O", 0.8157, 0.6154, 0.6173], ["O", 0.5169, 0.0174, 0.9621], ["O", 0.2387, 0.6101, 0.9629], ["O", 0.3287, 0.822, 0.6464], ["B", 0.3175, 0.099, 0.7724], ["B", 0.1583, 0.0575, 0.951], ["O", 0.1785, 0.16, 0.6479], ["B", 0.8787, 0.9785, 0.8178], ["B", 0.5753, 0.5237, 0.895], ["B", 0.9747, 0.1773, 0.8521], ["O", 0.7128, 0.5427, 0.7879], ["O", 0.2212, 0.4534, 0.8256], ["O", 0.5945, 0.3554, 0.7344], ["B", 0.95, 0.5668, 0.6977], ["O", 0.1761, 0.7895, 0.9626], ["B", 0.8557, 0.4628, 0.9524], ["O", 0.5654, 0.5896, 0.6169], ["O", 0.1109, 0.2235, 0.8452], ["O", 0.2652, 0.345, 0.6141], ["O", 0.6669, 0.7492, 0.6982], ["Zn", 0.6663, 0.2337, 0.7376], ["B", 0.9828, 0.7936, 0.6995], ["B", 0.4354, 0.366, 0.8164], ["O", 0.7638, 0.9003, 0.8878], ["O", 0.8948, 0.1163, 0.6756], ["O", 0.7696, 0.1219, 0.9611], ["O", 0.5175, 0.0639, 0.6134], ["O", 0.4365, 0.8359, 0.7102], ["O", 0.3618, 0.003, 0.7763], ["B", 0.7971, 0.7791, 0.9503], ["O", 0.0035, 0.9926, 0.8901], ["B", 0.1294, 0.0691, 0.626], ["B", 0.4782, 0.9801, 0.8499], ["O", 0.8968, 0.8138, 0.6833], ["Zn", 0.3887, 0.5157, 0.6387], ["B", 0.1143, 0.1138, 0.793], ["O", 0.1207, 0.8899, 0.7051], ["B", 0.6205, 0.0685, 0.6672], ["O", 0.4881, 0.2284, 0.8806], ["O", 0.0058, 0.5906, 0.6728], ["O", 0.6333, 0.1842, 0.6542], ["B", 0.128, 0.6484, 0.9523], ["B", 0.2669, 0.3614, 0.7807], ["B", 0.6582, 0.7716, 0.8779], ["O", 0.3948, 0.8191, 0.7583], ["O", 0.7147, 0.9081, 0.7352], ["O", 0.8337, 0.6921, 0.9631], ["O", 0.7029, 0.5666, 0.6781], ["O", 0.7598, 0.3628, 0.7992], ["O", 0.6376, 0.0582, 0.9193], ["O", 0.9311, 0.664, 0.7129], ["O", 0.8719, 0.0603, 0.8377], ["O", 0.0216, 0.3358, 0.6513], ["O", 0.6318, 0.9635, 0.6559], ["B", 0.645, 0.0685, 0.9487], ["B", 0.2235, 0.3416, 0.8367], ["O", 0.6309, 0.4757, 0.8758], ["O", 0.2135, 0.0754, 0.7899], ["B", 0.6622, 0.726, 0.6262], ["O", 0.8304, 0.2263, 0.7309], ["O", 0.394, 0.3903, 0.7909], ["O", 0.6032, 0.7589, 0.8524], ["O", 0.3632, 0.9964, 0.6942], ["O", 0.3204, 0.6451, 0.615], ["O", 0.4942, 0.4672, 0.9636], ["O", 0.9748, 0.5395, 0.8825], ["B", 0.3437, 0.7109, 0.6399], ["O", 0.8823, 0.4884, 0.8386], ["Zn", 0.794, 0.0557, 0.7108], ["Zn", 0.6386, 0.4696, 0.6424], ["O", 0.1787, 0.0354, 0.9237], ["O", 0.1359, 0.78, 0.6177], ["B", 0.6159, 0.3435, 0.8765], ["O", 0.3512, 0.3443, 0.8383], ["O", 0.7093, 0.8214, 0.9608], ["O", 0.6947, 0.8428, 0.6114], ["O", 0.4946, 0.9145, 0.8287], ["O", 0.3892, 0.6568, 0.6602], ["O", 0.3873, 0.9555, 0.9081], ["O", 0.2379, 0.0778, 0.877], ["O", 0.7103, 0.6929, 0.7426], ["O", 0.6345, 0.3166, 0.6171], ["B", 0.2889, 0.281, 0.638], ["B", 0.4689, 0.9849, 0.7085], ["B", 0.4625, 0.3284, 0.7413], ["O", 0.5629, 0.0029, 0.8746], ["Zn", 0.8238, 0.0071, 0.6396], ["B", 0.5929, 0.1834, 0.6274], ["O", 0.7377, 0.339, 0.8741], ["O", 0.1094, 0.6299, 0.9235], ["O", 0.3585, 0.5292, 0.9346], ["O", 0.7155, 0.7597, 0.6518], ["B", 0.8783, 0.9064, 0.9027], ["O", 0.4143, 0.3575, 0.6503], ["B", 0.9812, 0.2571, 0.6751], ["O", 0.1724, 0.3655, 0.9626], ["O", 0.5322, 0.7059, 0.8051], ["B", 0.1405, 0.0356, 0.897]]}, "definitions": "The barrier for holes is the channel's valence edge less the insulator's, and that for electrons is the insulator's conduction edge less the channel's. By our own rule, the glass's valence edge passes over one filled level for every 20 anions, which in oxides usually puts it 0.2 to 0.7 eV under the highest, and with nitrogen can put it further. Its conduction edge passes over up to as many empty levels that are spread over fewer than ten atoms.", "run_times": ["r²SCAN and HSE06 on the channel's crystal (4 atoms): 11 s on 16 vCPUs (Intel Xeon).", "melt, quench and vibrations of the glass with PET-MAD, 6 runs (132 atoms): 1,327 to 2,971 s each on 4 vCPUs (AMD EPYC, Intel Xeon).", "r²SCAN relaxation of the glass in the DFT code, 6 runs (132 atoms): 280 to 885 s each on 16 vCPUs (Intel Xeon).", "levels of the glass in the DFT code, once with HSE06 and twice with dielectric-dependent PBE0, 6 runs (132 atoms): 388 to 626 s each on 16 vCPUs (Intel Xeon).", "melt and quench of the insulator on the channel with PET-MAD, 10 runs (321 atoms): 849 to 1,729 s each on 16 vCPUs (AMD EPYC, Intel Xeon).", "r²SCAN relaxation of the stack in the DFT code, 10 runs (411 atoms): 554 to 1,565 s each on 16 vCPUs (Intel Xeon)."]}